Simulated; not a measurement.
{"formula": "GeAsSe", "space_group": "Pnna", "property": "Bader charges", "method": {"name": "r²SCAN+rVV10, with Bader's analysis of the density", "program": "our DFT code", "known_error": "In our tests on over 100 crystals, our DFT code's and VASP's mean charges of an element differed by 0.01 e in the median, and by about 0.3 e at most, in perchlorates, where our DFT code's match a calculation with all the electrons."}, "notes": ["A Bader charge is not an oxidation state: in a salt it's usually smaller, and in an alloy it also counts how the atoms share the space.", "Our own script averages the atoms' charges, and gives any maximum of the density on a bond between two like atoms of a non-metal or metalloid to those atoms.", "The remaining notes are on the crystal's structure and ground state.", "The gap in r²SCAN+rVV10 is typically 20 to 30% too narrow, by our tests."], "values": {"mean_charges_e": {"Ge": 0.71, "As": -0.15, "Se": -0.55}, "mean_basin_volumes_Å3": {"Ge": 17.3, "As": 26.9, "Se": 32.9}}, "structure": {"cell": {"a": 5.085, "b": 10.188, "c": 11.907}, "sites": [["Ge", "4c", 0.25, 0, 0.2343], ["Ge", "4d", 0.7052, 0.25, 0.25], ["As", "8e", 0.0785, 0.5855, 0.8688], ["Se", "8e", 0.0716, 0.6566, 0.39]], "relaxed_in": "r²SCAN+rVV10", "starting_structure": "a measured one from the Crystallography Open Database"}, "ground_state": {"method": "r²SCAN+rVV10", "program": "our DFT code", "energy_above_hull_meV_per_atom": 0, "magnetic_order": "none"}, "run_times": {"this_property": ["Our DFT code, r²SCAN+rVV10 single point with Bader charges (24 atoms, 72 k-points): 17 s on 16 vCPUs (AMD EPYC)."]}}